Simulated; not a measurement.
{"formula": "Y3AsSe2", "space_group": "Immm", "property": "plasma frequency and Fermi velocity", "method": {"name": "r²SCAN", "program": "The DFT code and BoltzTraP2 26.3.1", "known_error": "In our tests on 28 metals, its plasma frequencies missed the measured ones by 13% in the median and were mostly too high, most of all in the magnets Fe and FeSn, at 1.7 and 2.6 times the measured."}, "notes": ["BoltzTraP2 interpolated the bands from 249 irreducible k-points. The sums over the Fermi surface are at 300 K, without spin–orbit coupling. The plasma frequency is Drude's, unscreened. All electrons are taken to have one mean free path λ, which isn't calculated. Correlations that make electrons heavier are left out."], "structure": {"cell": {"a": 4.09, "b": 5.769, "c": 12.31}, "sites": [["Y", "2a", 0, 0, 0], ["Y", "4i", 0, 0, 0.3414], ["As", "2d", 0.5, 0, 0.5], ["Se", "4j", 0.5, 0, 0.1687]], "relaxed_in": "r²SCAN", "starting_structure": "a calculated one from the Alexandria database"}, "values": {"plasma_frequency_eV": 4.97, "rms_fermi_velocity_1e5_m_per_s": 7.68, "resistivity_times_mean_free_path_1e-16_ohm_m2": 15.9, "lowest_plasma_frequency_eV": 4.35, "highest_plasma_frequency_eV": 5.57, "resistivity_times_mean_free_path_along_best_axis_1e-16_ohm_m2": 13.4, "resistivity_times_mean_free_path_along_worst_axis_1e-16_ohm_m2": 18.8}, "ground_state": {"method": "r²SCAN", "program": "dft", "energy_above_hull_meV_per_atom": 0, "magnetic_order": "none"}, "notes_on_the_results": {"notes": ["The plasma frequency is 5.57 eV along b, 4.90 along a and 4.35 along c, with a root mean square of 4.97. On their own k-mesh, these sums have 0.39 states per eV and atom at the Fermi level.", "The resistivity times λ is 13.4 × 10⁻¹⁶ Ω m² along b, 16.4 along a and 18.8 along c, with a harmonic mean of 15.9."]}, "run_times": {"this_property": ["r²SCAN single point with band energies (6 atoms, 320 k-points, bands at 93 k-points): 13 s on 4 vCPUs (AMD EPYC).", "r²SCAN single point with band energies, 2 runs (6 atoms, 320 k-points): 8 s (bands at 249 k-points) and 11 s (bands at 320 k-points) on 16 vCPUs (AMD EPYC).", "BoltzTraP2, band interpolation and Boltzmann transport, 2 runs (6 atoms, 4 bands): 9 s (93 irreducible k-points) and 9 s (249 irreducible k-points) on 4 vCPUs (Intel Xeon).", "Together these used 7.1 vCPU-minutes."]}}